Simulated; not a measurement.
{"formula": "Y3Ni6Si2", "space_group": "Im-3m", "property": "relaxed structure and formation energy", "method": {"name": "r²SCAN", "program": "dft", "known_error": "On alloys and other crystals with few anions or none in our tests, it missed measured formation enthalpies by 0.05 eV per atom and volumes by 1.5% on average. Its competing phases and elements may have used any of our builds. Put on one zero, their energies agreed within 0.13 meV per atom in nine of ten, but about one magnetic run in fifty ended in another state."}, "notes": ["A learned potential took the relaxation's first steps, and DFT finished it. No distortion of lower symmetry was looked for, except any that an order of spins or orbitals brings, so the crystal may be unstable against one.", "The hull is built from a list of measured and predicted phases of these elements, in the same method. Most of those were relaxed by a learned potential and then loosely by DFT, which in a few left the potential's cell as it was.", "In our tests the cohesive energies of 22 transition metals missed by 0.4 eV per atom on average, and a compound carries its elements' errors in proportion.", "The states at the Fermi level are averaged over about 0.1 eV.", "The formation energy is relative to hcp Y (ferromagnetic in r²SCAN, unlike the real metal; the moments lower that metal by about 40 meV per Y atom), ferromagnetic fcc Ni and diamond Si.", "Our list of phases has no other structure of this formula, so none was compared.", "The relaxed crystal is itself among the listed phases, one from the Materials Project."], "structure": {"cell": {"a": 8.73}, "sites": [["Y", "12e", 0.2877, 0, 0], ["Ni", "24h", 0, 0.3293, 0.3293], ["Si", "8c", 0.25, 0.25, 0.25]], "relaxed_in": "r²SCAN", "before_relaxation": {"source": "a calculated one from the Materials Project", "space_group": "Im-3m", "cell": {"a": 8.78}, "sites": [["Y", "12e", 0.2855, 0, 0], ["Ni", "24h", 0, 0.3302, 0.3302], ["Si", "8c", 0.25, 0.25, 0.25]]}}, "values": {"formation_energy_eV_per_atom": -0.635, "energy_above_hull_meV_per_atom": 0, "cohesive_energy_eV_per_atom": 5.15, "band_gap_eV": 0.0, "states_at_fermi_level_per_eV_per_atom": 0.28, "unenhanced_sommerfeld_coefficient_mJ_per_K2_per_mol_of_atoms": 0.65, "density_g_per_cm3": 6.74, "volume_Å3_per_atom": 15.12, "magnetic_order": "none", "dimensions_of_bonding": 3, "is_polar": false, "nearest_neighbours_Å": {"Ni–Si": 2.39, "Y–Ni": 2.81}, "neighbours": {"Y": "8 Ni (4 at 2.81 and 4 at 2.90 Å), 4 Si at 3.10 Å and 4 Y at 3.55 Å", "Ni": "2 Si at 2.39 Å, 6 Ni (4 at 2.52 and 2 at 2.98 Å) and 4 Y (2 at 2.81 and 2 at 2.90 Å)", "Si": "6 Ni at 2.39 Å and 6 Y at 3.10 Å [icosahedron]"}, "lowest_mixture_of_other_formulas": [{"formula": "YNiSi", "space_group": "I4_1md", "share_of_atoms": 0.376, "formation_energy_eV_per_atom": -0.839, "structure_is_by_analogy": true}, {"formula": "YNi4Si", "space_group": "Cmmm", "share_of_atoms": 0.339, "formation_energy_eV_per_atom": -0.588, "structure_is_from": "the Materials Project"}, {"formula": "Y15Ni32", "space_group": "F-43m", "share_of_atoms": 0.285, "formation_energy_eV_per_atom": -0.371, "structure_is_from": "the Materials Project"}], "energy_above_that_mixture_meV_per_atom": -15}, "notes_on_the_results": {"notes": ["No lower state came from starting with parallel spins."]}, "run_times": {"relaxation_and_ground_state": ["The learned potential PET-OMat, first guess at the structure, which DFT may not use (22 atoms): 9 s on 4 vCPUs (AMD EPYC).", "r²SCAN single point, 5 runs (22 atoms): from 10 s (5×5×5 k-mesh, light settings) to 45 s (7×7×7 k-mesh) on 4 vCPUs (Intel Xeon), summing to 2.9 min.", "r²SCAN relaxation (22 atoms, 5×5×5 k-mesh, 5 steps): 8 s on 16 vCPUs (AMD EPYC).", "r²SCAN single point with band energies (22 atoms, 6×6×6 k-mesh, bands at 47 k-points): 17 s on 16 vCPUs (Intel Xeon).", "Together these used 19 vCPU-minutes."]}}